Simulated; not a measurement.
{"formula": "Pr3Pd6Sb5", "space_group": "Pmmn", "property": "vacancy", "of": {"defect": "Pr vacancy", "site": ["Pr", "2a", 0.25, 0.25, 0.2434], "charge": 0}, "method": {"name": "r²SCAN supercell, relaxed in a fixed cell", "program": "our DFT code", "known_error": "In 25 pure metals the vacancy's energy was 0.3 eV from the measured one on average and up to 1.1 eV off; no alloy or metallic compound was checked, and of magnetic compounds only two oxides, whose O vacancies were 0.3 and 0.9 eV too high."}, "notes": ["It is in a supercell of 84 atoms that repeats every 10.3 Å.", "The 4f electrons of Pr are held in the core, so their moments are left out, and their number can't change beside a vacancy.", "In the compound the chemical potential of Pr is at most its element's, and wherever it is lower, the vacancy costs less by as much.", "An element's sites are numbered in the order in which the structure lists them.", "The values leave out spin–orbit coupling.", "The remaining notes are on the crystal's structure and ground state.", "Pr is calculated as trivalent, with its 4f electrons held in the core, so their moment and levels are left out. Its PAW file is pslibrary's, regenerated with an added f projector that was set by agreement with VASP.", "The ground state's values with spin–orbit coupling are our DFT code's without it, plus the changes that VASP finds in r²SCAN, since our DFT code can't add it with our PAW files that hold 4f electrons in the core."], "values": {"formation_energy_with_its_atom_put_in_its_element_eV": 4.04, "the_same_with_no_atom_moved_eV": 4.26, "element_as": "double hcp Pr (space group P6_3/mmc)", "change_of_net_moment_without_4f_moments_muB": 0.0}, "structure": {"origin_choice": 2, "cell": {"a": 4.463, "b": 13.489, "c": 10.262}, "sites": [["Pr", "2a", 0.25, 0.25, 0.2434], ["Pr", "4e", 0.25, 0.5774, 0.2468], ["Pd", "2b", 0.25, 0.75, 0.0117], ["Pd", "2b", 0.25, 0.75, 0.4802], ["Pd", "4e", 0.25, 0.0867, 0.9943], ["Pd", "4e", 0.25, 0.5681, 0.6064], ["Sb", "2a", 0.25, 0.25, 0.8402], ["Sb", "4e", 0.25, 0.1225, 0.5207], ["Sb", "4e", 0.25, 0.586, 0.8614]], "relaxed_in": "r²SCAN", "starting_structure": "a calculated one from the Materials Project"}, "ground_state": {"method": "r²SCAN", "program": "our DFT code", "energy_above_hull_meV_per_atom": 0, "magnetic_order_without_4f_moments": "none"}, "notes_on_the_results": {"notes": ["Of the sites that DFT relaxed, the cheapest is Pr1.", "Relaxing moves the nearest atoms: 6 Sb by 0.12 Å inwards on average; 10 Pd by between 0.02 Å inwards and 0.09 Å outwards.", "A learned potential (PET-OMat) gave DFT its first guesses, and found no other low minimum by pushing the atoms around this vacancy. Also relaxed: Pr2, 0.10 eV higher (its largest move is Sb's 0.14 Å)."]}, "run_times": {"this_property": ["The learned potential PET-OMat, relaxations of a supercell with a vacancy (83 atoms, 2 defect positions): 43 s on 16 vCPUs (AMD EPYC).", "Our DFT code, r²SCAN relaxation in a fixed cell, 3 runs (12 k-points): from 62 s (83 atoms, 5 steps) to 94 s (83 atoms, 4 steps) on 16 vCPUs (AMD EPYC), summing to 3.8 min.", "Our DFT code, r²SCAN single point, 9 runs: from 37 s (28 atoms, 216 k-points) to 5.9 min (83 atoms, 72 k-points) on 16 vCPUs (AMD EPYC), summing to 21 min.", "Our DFT code, r²SCAN single point (28 atoms, 36 k-points): 34 s on 4 vCPUs (AMD EPYC).", "Together these used 6.8 vCPU-hours.", "Its runs, timed or not, include those on the perfect crystal, but not any shared ones behind its element's energy."]}}